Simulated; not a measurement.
{"formula": "Fe2CoAl", "space_group": "Pmmm", "property": "magnetic moments under pressure", "method": {"name": "r²SCAN, from cells of slightly less and more volume with the shape and atoms relaxed, at 0 K", "program": "dft", "known_error": "In our tests of r²SCAN on three strongly magnetic metals, the net moment's fall with pressure was within 12% of the measured one in two of them, but three times too small in YFe₂, and in 29 crystals whose d ln m/d ln V was 1 or more, another meta-GGA found no magnetic order in half, and typically differed by a factor of two in the rest."}, "notes": ["The remaining notes are on the crystal's structure and ground state.", "r²SCAN puts the magnetic metals Cr, Fe and Co too low in energy beside many of their compounds, so one that has been made can seem unstable, most of all where that element is among its competing phases.", "r²SCAN can give a metal moments that are too large, or that the real one lacks, and can choose the wrong order."], "caution": "The crystal's structure or ground state is in some doubt; see the notes after the results.", "values": {"log_moment_slope_with_log_volume": 0.76, "hydrostatic_bulk_modulus_GPa": 162}, "structure": {"cell": {"a": 2.944, "b": 3.955, "c": 4.052}, "sites": [["Fe", "1a", 0, 0, 0], ["Fe", "1f", 0.5, 0.5, 0], ["Co", "1d", 0.5, 0, 0.5], ["Al", "1g", 0, 0.5, 0.5]], "relaxed_in": "r²SCAN", "starting_structure": "a calculated one from the Alexandria database"}, "ground_state": {"method": "r²SCAN", "program": "dft", "energy_above_hull_meV_per_atom": 80, "magnetic_order": "ferromagnetic"}, "notes_on_the_results": {"notes": ["With 2% less and more volume (steps of 0.02 in ln V), and the shape and atoms relaxed, in the same magnetic order, the pressure changes by +3.38 and −3.11 GPa, which is a bulk modulus of 162 GPa. Each 1% of volume changes a by 0.40%, b by 0.27% and c by 0.33%.", "The integral of the spin density's size, which is 1.86 μB per atom, changes by −1.54% when squeezed and by +1.49% when stretched, so d ln m/d ln V is 0.76. The net moment changes by −0.096 and +0.092 μB per formula unit.", "The remaining notes are on the crystal's structure and ground state.", "Another structure of this formula, one from OQMD in space group F-43m, lies 11 meV per atom below the crystal."]}, "run_times": {"this_property": ["r²SCAN relaxation in a fixed cell, 8 runs (4 atoms, 4,224 k-points, spin-polarised, 1 step): 8 to 25 s each on 16 vCPUs, summing to 1.9 min."]}}